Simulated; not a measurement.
{"formula": "Na3Ag3As2", "space_group": "R-3m", "property": "effective masses", "method": {"name": "r²SCAN without spin–orbit coupling or phonons, as the bare bands' conductivity masses, averaged over each edge's carriers at 300 K", "program": "The DFT code and BoltzTraP2 26.3.1", "known_error": "In our tests against HSE06 with spin–orbit coupling, r²SCAN's mean masses were 8% off for the electrons of 12 semiconductors and 13% off for the holes of nine, which were mostly too light."}, "notes": ["A carrier's mass is the harmonic mean over directions.", "The distance to the next band is the least at one k-point, among the states within 0.1 eV of the edge.", "Spin–orbit coupling splits a degenerate valence top, and can make the holes' density-of-states mass lighter.", "Coordinates of k are in the reciprocal axes of the conventional cell."], "caution": "Some of these results are doubtful; see the notes after them.", "values": {"electron_mass_mₑ": 0.2, "electron_masses_by_direction_mₑ": {"in the ab plane": 0.14, "along c": 1.9}, "electron_density_of_states_mass_mₑ": 0.41, "effective_density_of_conduction_states_at_300_K_per_cm3": 6.6e+18, "conduction_bottom_at": "Γ", "distance_to_the_next_conduction_band_eV": 0.61, "hole_mass_mₑ": 0.59, "hole_masses_by_direction_mₑ": {"in the ab plane": 0.47, "along c": 1.2}, "hole_density_of_states_mass_mₑ": 1.2, "effective_density_of_valence_states_at_300_K_per_cm3": 3.5e+19, "valence_top_at": "zone-boundary point k = (0, 0, 1.5)", "distance_to_the_next_valence_band_eV": 0.0}, "structure": {"cell": {"a": 5.608, "c": 20.436}, "sites": [["Na", "3a", 0, 0, 0], ["Na", "6c", 0, 0, 0.4077], ["Ag", "9d", 0.5, 0, 0.5], ["As", "6c", 0, 0, 0.264]], "relaxed_in": "r²SCAN", "starting_structure": "a calculated one, made by putting other elements into a structure from the Materials Project or the Crystallography Open Database and relaxing it with the learned potential PET-OMat"}, "ground_state": {"method": "r²SCAN", "program": "dft", "energy_above_hull_meV_per_atom": 16, "magnetic_order": "none"}, "notes_on_the_results": {"notes": ["Two bands meet at the valence top, to within 5 meV.", "With spin–orbit coupling the conduction bottom is at a point near k = (0, 0, 0.25), so the electrons' masses may differ from these.", "The remaining notes are on the crystal's structure and ground state.", "At its size, the gap in r²SCAN is typically 20 to 40% too narrow, by our tests, and can be under half the real one."]}, "run_times": {"this_property": ["r²SCAN single point with band energies, 2 runs (8 atoms, 196 k-points): 10 s (bands at 1 k-point) and 16 s (bands at 40 k-points) on 4 vCPUs (Intel Xeon).", "r²SCAN single point with band energies, 5 runs (8 atoms, 196 k-points): from 5 s (bands at 197 k-points) to 15 s (bands at 320 k-points) on 16 vCPUs, summing to 44 s.", "BoltzTraP2, band interpolation and Boltzmann transport (8 atoms, 3 bands, 701 irreducible k-points): 18 s on 4 vCPUs (Intel Xeon).", "Together these used 15 vCPU-minutes."]}}